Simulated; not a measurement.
{"formula": "Ca2P2Se6", "space_group": "P2_1/c", "property": "band gap", "method": {"name": "HSE06, without phonons or spin–orbit coupling, but for the values that name the coupling", "program": "dft", "known_error": "In our tests on 150 semiconductors to which it gave 1 to 4 eV, HSE06 missed the measured gap by 0.3 eV on average, and was up to about 1 eV too narrow in ionic ones."}, "notes": ["HSE06's band edges were sought on its k-mesh, at points where the ground state's bands lie at or near their edges, and where its own levels pointed to a narrower gap. So a place that symmetry doesn't fix is usually taken from those bands, and is only rough.", "Coordinates of k are in the reciprocal axes of the conventional cell."], "caution": "The crystal's structure or ground state is in some doubt; see the notes after the results.", "structure": {"cell": {"a": 6.897, "b": 7.575, "c": 11.697, "beta": 124.04}, "sites": [["Ca", "4e", 0.2145, 0.1154, 0.2529], ["P", "4e", 0.1289, 0.6064, 0.0636], ["Se", "4e", 0.0947, 0.1898, 0.9352], ["Se", "4e", 0.2737, 0.7011, 0.9493], ["Se", "4e", 0.3877, 0.0127, 0.7631]], "relaxed_in": "r²SCAN", "starting_structure": "a measured one from the Crystallography Open Database"}, "values": {"band_gap_eV": 3.19, "gap_type": "indirect, but nearly direct", "valence_top_at": "near k = (0.33, 0.1, −0.21)", "conduction_bottom_at": "zone-boundary point k = (0.5, 0, 0)", "least_direct_gap_eV": 3.21, "least_direct_gap_at": "zone-boundary point k = (0.5, 0, 0)", "band_gap_with_spin_orbit_eV": 3.16}, "ground_state": {"method": "r²SCAN", "program": "dft", "energy_above_hull_meV_per_atom": 0, "band_gap_eV": 2.61, "magnetic_order": "none"}, "notes_on_the_results": {"notes": ["At their nearest, the two edges' k-points lie 0.29 Å⁻¹ apart.", "The gap with spin–orbit coupling is HSE06's, less the 0.03 eV that the coupling takes from the gap in r²SCAN on this structure.", "The remaining notes are on the crystal's structure and ground state.", "Learned potentials relaxed some other structures of this formula and put them higher, and DFT didn't calculate them, so one may still be lower."]}, "run_times": {"this_property": ["HSE06 single point with band energies (20 atoms, 24 k-points, bands at 5 k-points): 33 s on 32 vCPUs (AMD EPYC).", "r²SCAN+SOC single point with band energies (20 atoms, 24 k-points, with a search for the band edges over many further k-points): 29 s on 16 vCPUs (AMD EPYC).", "Together these used 25 vCPU-minutes.", "Of these, the runs added for a study of the band edges with spin–orbit coupling (methods run: r²SCAN+SOC) used 7.7 vCPU-minutes.", "A calculation may also rest on runs that weren't added for it."]}}